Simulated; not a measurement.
{"formula": "Y3TiNi8", "space_group": "R3m", "property": "electric field gradients and quadrupole couplings", "method": {"name": "r²SCAN", "program": "our DFT code", "known_error": "In our tests on 74 crystals, 83 quadrupole couplings of various elements lay typically 10% from the measured ones, and within 25% four times in five, though small ones can be far off."}, "notes": ["The gradients are for atoms at rest. Vzz is the tensor's principal value of largest size. A coupling is the size of eQVzz/h, for the isotope's tabulated quadrupole moment Q (Stone, IAEA, INDC(NDS)-0833, 2021). A site's number counts its element's sites in the structure's order.", "The gradient at Ni1, Ni2, Ni3 and Ni4 is less sure than the known error says. In our repeats of gradients over 0.3 × 10²¹ V/m² that passed our other checks, our DFT code's and VASP's sizes differed by over a quarter at 17 of 48 sites of Ni and 12 of 44 of Ir, against 4% of all others."], "values": {"sites": {"Y1": {"Vzz_1e21_V_per_m2": 2.52, "asymmetry": 0.0}, "Y2": {"Vzz_1e21_V_per_m2": 0.15, "asymmetry": 0.0}, "Y3": {"Vzz_1e21_V_per_m2": -1.28, "asymmetry": 0.0}, "Ti": {"Vzz_1e21_V_per_m2": -0.9, "asymmetry": 0.0, "Vzz_axis": "along c (towards a neighbouring Y)", "isotope": "49Ti", "quadrupole_coupling_size_MHz": 5.37, "highest_NQR_line_MHz": 1.15}, "Ni1": {"Vzz_1e21_V_per_m2": -3.11, "asymmetry": 0.0, "isotope": "61Ni", "quadrupole_coupling_size_MHz": 12.2, "highest_NQR_line_MHz": 6.09}, "Ni2": {"Vzz_1e21_V_per_m2": -4.04, "asymmetry": 0.0, "isotope": "61Ni", "quadrupole_coupling_size_MHz": 15.8, "highest_NQR_line_MHz": 7.91}, "Ni3": {"Vzz_1e21_V_per_m2": -3.39, "asymmetry": 0.26, "isotope": "61Ni", "quadrupole_coupling_size_MHz": 13.3, "highest_NQR_line_MHz": 6.72}, "Ni4": {"Vzz_1e21_V_per_m2": -3.75, "asymmetry": 0.15, "isotope": "61Ni", "quadrupole_coupling_size_MHz": 14.7, "highest_NQR_line_MHz": 7.38}}}, "structure": {"cell": {"a": 4.956, "c": 24.315}, "sites": [["Y", "3a", 0, 0, 0], ["Y", "3a", 0, 0, 0.1271], ["Y", "3a", 0, 0, 0.5082], ["Ti", "3a", 0, 0, 0.6312], ["Ni", "3a", 0, 0, 0.3152], ["Ni", "3a", 0, 0, 0.8152], ["Ni", "9b", 0.1664, 0.8336, 0.9015], ["Ni", "9b", 0.1684, 0.8316, 0.396]], "relaxed_in": "r²SCAN", "starting_structure": "a guess, made by putting other elements into a known structure and scaling its cell"}, "ground_state": {"method": "r²SCAN", "program": "our DFT code", "energy_above_hull_meV_per_atom": 81, "magnetic_order": "none"}, "notes_on_the_results": {"notes": ["At Y1, Y2, Y3, Ni1, Ni2, Ni3 and Ni4, a coarser mesh of k-points may change the gradient by up to a quarter, or by 0.04 × 10²¹ V/m² where it is small."]}, "run_times": {"this_property": ["Our DFT code, r²SCAN single point with electric field gradients (12 atoms, 1,323 k-points): 39 s on 16 vCPUs (Intel Xeon).", "Our DFT code, r²SCAN single point with electric field gradients (12 atoms, 500 k-points): 65 s on 4 vCPUs (Intel Xeon).", "Together these used 15 vCPU-minutes."]}}